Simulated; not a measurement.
{"formula": "NaPO3", "space_group": "P2_1/c", "property": "effective masses", "method": {"name": "r²SCAN without spin–orbit coupling or phonons, as the bare bands' conductivity masses, averaged over each edge's carriers at 300 K", "program": "The DFT code and BoltzTraP2 26.3.1", "known_error": "We have no test on bands as narrow as its holes', whose masses depend strongly on the functional, and whose real carriers often hop as small polarons, while in our tests the electrons' masses of 12 semiconductors were 8% off HSE06's."}, "notes": ["A carrier's mass is the harmonic mean over directions.", "The distance to the next band is the least at one k-point, among the states within 0.1 eV of the edge.", "A density-of-states mass gives the effective density of states at 300 K, and can lie under the conductivity mass where a band isn't parabolic.", "Coordinates of k are in the reciprocal axes of the conventional cell.", "The remaining notes are on the crystal's structure and ground state.", "A real form can lie above another if it is made at high pressure or temperature. DFT can also misrank two forms, as r²SCAN puts rutile above anatase, and hcp Co above bcc.", "The gap in r²SCAN is typically 20 to 30% too narrow, by our tests."], "caution": "The crystal's structure or ground state is in some doubt; see the notes after the results.", "values": {"electron_mass_mₑ": 0.53, "electron_masses_by_direction_mₑ": {"along b": 0.52, "normal to the bc plane": 0.53, "along c": 0.54}, "electron_density_of_states_mass_mₑ": 0.53, "effective_density_of_conduction_states_at_300_K_per_cm3": 9.6e+18, "conduction_bottom_at": "Γ", "distance_to_the_next_conduction_band_eV": 1.1, "hole_mass_mₑ": 23, "hole_masses_by_direction_mₑ": {"normal to the ab plane": 16, "along b": 25, "along a": 35}, "hole_density_of_states_mass_mₑ": 15, "effective_density_of_valence_states_at_300_K_per_cm3": 1.5e+21, "valence_top_at": "near k = (0.5, 0.24, −0.01)", "distance_to_the_next_valence_band_eV": 0.0}, "structure": {"cell": {"a": 7.624, "b": 5.978, "c": 13.127, "beta": 121.14}, "sites": [["Na", "4e", 0.1964, 0.07, 0.3041], ["Na", "4e", 0.1882, 0.6721, 0.5014], ["P", "4e", 0.2776, 0.1561, 0.596], ["P", "4e", 0.3418, 0.575, 0.311], ["O", "4e", 0.1543, 0.6479, 0.3105], ["O", "4e", 0.1805, 0.1446, 0.1157], ["O", "4e", 0.1911, 0.0636, 0.4746], ["O", "4e", 0.2858, 0.5536, 0.1748], ["O", "4e", 0.4549, 0.1273, 0.8784], ["O", "4e", 0.4812, 0.7026, 0.8492]], "relaxed_in": "r²SCAN", "starting_structure": "a measured one from the Crystallography Open Database"}, "ground_state": {"method": "r²SCAN", "program": "dft", "energy_above_hull_meV_per_atom": 7, "magnetic_order": "none"}, "notes_on_the_results": {"notes": ["The remaining notes are on the crystal's structure and ground state.", "The crystal lies 7 meV per atom above another structure of this formula, one from the Materials Project in space group P-1."]}, "run_times": {"this_property": ["r²SCAN single point with band energies, 5 runs (40 atoms, 18 k-points): from 16 s (bands at 39 k-points) to 65 s (bands at 228 k-points) on 16 vCPUs, summing to 3.8 min.", "r²SCAN single point with band energies (40 atoms, 18 k-points, bands at 1 k-point): 13 s on 4 vCPUs (AMD EPYC).", "BoltzTraP2, band interpolation and Boltzmann transport (40 atoms, 11 bands, 413 irreducible k-points): 5 s on 4 vCPUs (AMD EPYC).", "Together these used 61 vCPU-minutes."]}}